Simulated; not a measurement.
{"formula": "In2RhS4", "space_group": "Imma", "property": "relaxed structure and formation energy", "method": {"name": "r²SCAN", "program": "dft", "known_error": "On compounds other than oxides and halides in our tests, it missed measured formation enthalpies by 0.06 eV per atom and volumes by 1.6% on average. Its competing phases and elements may have used any of our builds. Put on one zero, their energies agreed within 0.13 meV per atom in nine of ten, but about one magnetic run in fifty ended in another state."}, "notes": ["A learned potential took the relaxation's first steps, and DFT finished it. No distortion of lower symmetry was looked for, except any that an order of spins or orbitals brings, so the crystal may be unstable against one.", "The hull is built from a list of measured and predicted phases of these elements, in the same method. Most of those were relaxed by a learned potential and then loosely by DFT, which in a few left the potential's cell as it was.", "In our tests the cohesive energies of 22 transition metals missed by 0.4 eV per atom on average, and a compound carries its elements' errors in proportion.", "The states at the Fermi level are averaged over about 0.1 eV.", "A label such as In1 counts that element's sites, in the structure's order.", "Our list of phases has no other structure of this formula, so none was compared."], "structure": {"cell": {"a": 7.461, "b": 7.73, "c": 10.341}, "sites": [["In", "4a", 0, 0, 0], ["In", "4e", 0, 0.25, 0.638], ["Rh", "4c", 0.25, 0.25, 0.25], ["S", "8h", 0, 0.0483, 0.2485], ["S", "8i", 0.2376, 0.25, 0.0184]], "relaxed_in": "r²SCAN", "before_relaxation": {"source": "a calculated one from the Alexandria database", "space_group": "Imma", "cell": {"a": 7.529, "b": 7.779, "c": 10.477}, "sites": [["In", "4a", 0, 0, 0], ["In", "4e", 0, 0.25, 0.6355], ["Rh", "4c", 0.25, 0.25, 0.25], ["S", "8h", 0, 0.0502, 0.2477], ["S", "8i", 0.2369, 0.25, 0.0208]]}}, "values": {"formation_energy_eV_per_atom": -0.673, "energy_above_hull_meV_per_atom": 45, "cohesive_energy_eV_per_atom": 3.82, "band_gap_eV": 0.0, "states_at_fermi_level_per_eV_per_atom": 0.29, "unenhanced_sommerfeld_coefficient_mJ_per_K2_per_mol_of_atoms": 0.69, "density_g_per_cm3": 5.13, "volume_Å3_per_atom": 21.3, "magnetic_order": "none", "dimensions_of_bonding": 3, "is_polar": false, "nearest_neighbours_Å": {"Rh–S": 2.4, "In–S": 2.54}, "neighbours": {"In1": "6 S (2 at 2.60 and 4 at 2.63 Å) [InS₆ octahedron, angles 80 to 100°]", "In2": "4 S (2 at 2.54 and 2 at 2.59 Å) [InS₄ tetrahedron, angles 101 to 126°]", "Rh": "6 S (2 at 2.40 and 4 at 2.43 Å) [RhS₆ octahedron, angles 80 to 100°]", "S1": "2 Rh at 2.43 Å and 2 In at 2.59 and 2.60 Å", "S2": "1 Rh at 2.40 Å and 3 In (1 at 2.54 and 2 at 2.63 Å)"}, "shortest_distances_of_other_pairs_Å": {"In–Rh": 3.73, "Rh–Rh": 3.73, "In–In": 3.87}, "lowest_mixture_of_other_formulas": [{"formula": "In2S3", "space_group": "I4_1/amd", "share_of_atoms": 0.667, "formation_energy_eV_per_atom": -0.767, "structure_is_from": "the Materials Project"}, {"formula": "Rh3S4", "space_group": "C2/m", "share_of_atoms": 0.267, "formation_energy_eV_per_atom": -0.619, "structure_is_from": "the Materials Project"}, {"formula": "Rh3In2S2", "space_group": "R-3m", "share_of_atoms": 0.067, "formation_energy_eV_per_atom": -0.621, "structure_is_from": "the Materials Project"}], "energy_above_that_mixture_meV_per_atom": 45}, "notes_on_the_results": {"notes": ["Through its 6 S, In1 shares edges with 2 In and 4 Rh, and corners with 6 In (In–S–In 109 to 118°). Through its 4 S, In2 shares corners with 6 In (In–S–In 109 to 118°) and 6 Rh. Through its 6 S, Rh shares edges with 4 In and 2 Rh, and corners with 6 In.", "The formation energy is relative to tetragonal In, fcc Rh and orthorhombic S₈.", "The relaxed crystal is itself among the listed phases, one from Alexandria.", "No lower state came from starting with parallel or opposed spins. The first, coarse run had moments, which died in the relaxation.", "Its electrons could fill whole bands, but these overlap the next by at least 0.85 eV."]}, "run_times": {"relaxation_and_ground_state": ["The learned potential PET-MAD, first guess at the structure, which DFT may not use (14 atoms): 15 s on 4 vCPUs (AMD EPYC).", "r²SCAN single point, 3 runs (14 atoms): from 10 s (128 k-points, light settings) to 13 s (3×3×3 k-mesh, spin-polarised) on 4 vCPUs (AMD EPYC), summing to 35 s.", "r²SCAN single point, 9 runs: from 8 s (14 atoms, 5×5×5 k-mesh, spin-polarised, light settings) to 33 s (28 atoms, 64 k-points, spin-polarised, light settings) on 16 vCPUs (AMD EPYC), summing to 2.2 min.", "r²SCAN relaxation, 2 runs (14 atoms, 5×5×5 k-mesh, spin-polarised, 5 steps): 16 to 20 s each on 16 vCPUs (AMD EPYC).", "r²SCAN single point with band energies (14 atoms, 144 k-points, bands at 153 k-points): 15 s on 16 vCPUs (AMD EPYC).", "Together these used 52 vCPU-minutes."]}}